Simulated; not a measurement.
{"formula": "ZrTiFe2", "space_group": "P4/mmm", "property": "orbital make-up of the electronic states", "method": {"name": "r²SCAN, with Löwdin's projections of the states", "program": "our DFT code", "known_error": "In our tests on 61 crystals, our DFT code and VASP agreed within 0.05 eV on a centre and 1 point on a share nine times in ten, but another choice of orbitals often changes a share by 10 to 60% of itself, and typically moves a centre by 0.1 eV, or by 0.3 for an early metal's d and 0.7 for a metal's p."}, "notes": ["Our DFT code projects the states on free atoms' orbitals, made orthogonal by Löwdin's method, and our own script averages over energy, so counts and shares are approximate.", "A shell's centre is the mean energy of the middle 80% of its filled states, over all its element's atoms, and its marks are the means around their 10% and 90% points. Its count includes its share of the bonds, so a formally empty shell has one too.", "Energies are from the Fermi level, and states are counted down to −12 eV, or −17 for Zr 4d and Ti 3d. A shell may have gaps between its marks, so its centre is a mean and needn't be a level. Weight in a distant band can pull a mark far out, and the centre too.", "Densities of states are of both spins, and are converged to about 5%, except beside narrow peaks and in dips. Those at the Fermi level are averaged over about 0.1 eV, so beside a steep edge they take in its tail.", "The rest of the states lies in shells that aren't named, such as most elements' outer s, or in no orbital, as between the atoms. Most metals' empty p shells aren't projected on, so their neighbours' counts and shares take in part of that weight.", "The remaining notes are on the crystal's structure and ground state.", "r²SCAN puts the magnetic metals Cr, Fe and Co too low in energy beside many of their compounds, so one that has been made can seem unstable, most of all where that element is among its competing phases.", "r²SCAN can give a metal moments that are too large, or that the real one lacks, and can choose the wrong order."], "structure": {"cell": {"a": 3.116, "c": 6.255}, "sites": [["Zr", "1a", 0, 0, 0], ["Ti", "1b", 0, 0, 0.5], ["Fe", "2h", 0.5, 0.5, 0.2686]], "relaxed_in": "r²SCAN", "starting_structure": "a calculated one from the Alexandria database"}, "values": {"filled_shells": {"Zr 4d": {"electrons_per_atom": 3.2, "centre_eV": -2.13, "lower_mark_eV": -3.9, "upper_mark_eV": -0.5}, "Ti 3d": {"electrons_per_atom": 2.9, "centre_eV": -1.77, "lower_mark_eV": -3.5, "upper_mark_eV": -0.4}, "Fe 3d": {"electrons_per_atom": 6.8, "centre_eV": -2.01, "lower_mark_eV": -3.3, "upper_mark_eV": -0.5}}, "states_at_the_fermi_level_per_eV_per_atom": 0.81, "mean_states_per_eV_per_atom_in_ranges_from_the_fermi_level": {"−1.5 to 0 eV": 1.25, "−0.3 to 0 eV": 1.19, "0 to 0.3 eV": 0.69, "0 to 1.5 eV": 0.76}, "shares_at_the_fermi_level_percent": {"Fe 3d": 53, "Ti 3d": 15, "Zr 4d": 13, "the rest": 18}, "states_at_the_fermi_level_per_eV_per_atom_of_its_element": {"Zr 4d": 0.43, "Ti 3d": 0.5, "Fe 3d": 0.87}}, "ground_state": {"method": "r²SCAN", "program": "our DFT code", "energy_above_hull_meV_per_atom": 106, "magnetic_order": "ferrimagnetic"}, "notes_on_the_results": {"notes": ["Within 1.5 eV of the Fermi level the density of states, per eV and atom and averaged over about 0.1 eV, is highest (1.52) at −1.15 eV. Within 1.5 eV of the Fermi level it is lowest (0.50) at +0.75 eV."]}, "run_times": {"this_property": ["Our DFT code, r²SCAN single point with density of states (4 atoms, 726 k-points, 4,851-point k-mesh for the density of states, spin-polarised): 43 s on 4 vCPUs (AMD EPYC)."]}}